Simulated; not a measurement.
{"formula": "ZrIr2", "space_group": "Fd-3m", "property": "optical response and colour of a metal", "method": {"name": "r²SCAN", "program": "dft", "known_error": "In our tests on 21 metals, its reflectance near 633 nm missed the measured one by 4 percentage points in the median, but by 19 to 28 in copper, TiN and AuAl₂, and in an earlier test by 38 in VN."}, "notes": ["The spectrum is that of independent particles, without local fields or spin–orbit coupling. The free electrons' damping isn't calculated, but taken as 0.1 eV. The transitions between bands are smeared by 0.1 eV, and their lifetimes, which would smooth peaks and dips, are left out.", "A reflectance is a flat surface's at normal incidence, and the colour is that of its mirror reflection in daylight. They and ε are means over polarisations. The film is free-standing and has that mean ε, and the sunlight is AM1.5G. The sphere is far smaller than the wavelength, and a value for a range is a mean over photon energy.", "The lowest plasmon is taken as the first energy at which ε₁ rises through zero with an ε₂ under 2, or under 5 if that zero is sharp. The strongest peak of energy loss can lie far higher. Over 8 eV ε₁ often grazes zero, so the plasmon can be many eV wide, and another zero could have counted. Its energy hasn't been tested against measurement.", "The remaining notes are on the crystal's structure and ground state.", "A real form can lie above another if it is made at high pressure or temperature. DFT can also misrank two forms, as r²SCAN puts rutile above anatase, and hcp Co above bcc."], "structure": {"origin_choice": 2, "cell": {"a": 7.385}, "sites": [["Zr", "8a", 0.125, 0.125, 0.125], ["Ir", "16d", 0.5, 0.5, 0.5]], "relaxed_in": "r²SCAN", "starting_structure": "a measured one from the Crystallography Open Database"}, "values": {"unscreened_plasma_energy_of_free_electrons_eV": 4.86, "lowest_plasmon_eV": 15.75, "interband_onset_eV": null, "reflectance_percent": {"450 nm": 68, "550 nm": 70, "633 nm": 66, "650 nm": 67}, "permittivity_at_633_nm": {"ε1": -2.3, "ε2": 44}, "interband_ε2": {"0.5 eV": 36, "0.75 eV": 56, "1 eV": 35, "1.25 eV": 40, "1.5 eV": 48, "2 eV": 43, "3 eV": 16, "5 eV": 9.8}, "plasmonic_quality_−ε1/ε2_at_633_nm": 0.05, "colour_CIELAB": {"L*": 87, "a*": -4, "b*": 1, "C*": 4}, "sunlight_absorbed_by_an_opaque_piece_percent": 34, "daylight_through_a_10_nm_film_percent": 9, "absorption_of_a_small_sphere_in_water_um2_per_um3": {"400 to 700 nm": 8.9, "700 to 1350 nm": 2.9}, "mean_interband_ε2_from_800_to_2500_nm": 43}, "ground_state": {"method": "r²SCAN", "program": "dft", "energy_above_hull_meV_per_atom": 117, "magnetic_order": "none"}, "notes_on_the_results": {"notes": ["The mean ε₁ first rises through zero at 0.65 eV, but with an ε₂ of 50 that is too damped to count as a plasmon. The lowest zero that is sharp, or has little loss, is the plasmon at 15.75 eV.", "Up to 8 eV, the mean ε₂ of the transitions between bands has local peaks of 60 at 0.8 eV and 49 at 1.6 eV. It is already over 1 at 0.3 eV, the lowest energy that is looked at, so no onset is given. A clear window, in which it stays under 1 just above the plasmon, is looked for only where the plasmon lies under 5 eV.", "The absorption of a small sphere of it in water has no strong, clear peak between 0.5 and 5 eV, but rises to 55 μm² per μm³ by 5 eV. The sphere's plasmon needs ε₁ near −3.5 and a small ε₂.", "The remaining notes are on the crystal's structure and ground state.", "The crystal lies 117 meV per atom above another structure of this formula, one from Alexandria in space group I4_1/amd."]}, "run_times": {"this_property": ["r²SCAN single point with independent-particle optics (6 atoms, 9×9×9 k-mesh, 61 empty bands): 3.1 min on 4 vCPUs (AMD EPYC)."]}}